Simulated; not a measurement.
{"formula": "HgZn3Te4", "space_group": "Pmn2_1", "property": "orbital make-up of the electronic states", "method": {"name": "r²SCAN+rVV10, with Löwdin's projections of the states", "program": "our DFT code", "known_error": "In our tests on 61 crystals, our DFT code and VASP agreed within 0.05 eV on a centre and 1 point on a share nine times in ten, but another choice of orbitals often changes a share by 10 to 60% of itself, and typically moves a centre by 0.1 eV, or by 0.3 for an early metal's d and 0.7 for a metal's p."}, "notes": ["Our DFT code projects the states on free atoms' orbitals, made orthogonal by Löwdin's method, and our own script averages over energy, so counts and shares are approximate.", "A shell's centre is the mean energy of the middle 80% of its filled states, over all its element's atoms, and its marks are the means around their 10% and 90% points. Its count includes its share of the bonds, so a formally empty shell has one too.", "In our tests against measurement (in arXiv:1505.05245 and arXiv:2007.11150), r²SCAN put the d states of Zn and Cd 1.6 to 3.2 eV too high.", "Energies are from the valence-band top, and states are counted down to −17 eV. A shell may have gaps between its marks, so its centre is a mean and needn't be a level. Weight in a distant band can pull a mark far out, and the centre too.", "The shares of the highest filled and the lowest empty state are means over any states that are degenerate with them. Those within 0.3 eV can differ, since a flatter band nearby can outweigh that state.", "These states are calculated without spin–orbit coupling, which would split Hg 5d and Te 5p.", "The remaining notes are on the crystal's structure and ground state.", "Without spin–orbit coupling, a narrow gap in r²SCAN+rVV10 of a compound of Sb, Te, Hg or Tl can be too wide as well as too narrow.", "With spin–orbit coupling a gap in r²SCAN+rVV10 is usually too narrow, so it needn't be nearer the real one than the gap without."], "caution": "Some of these results are doubtful; see the notes after them.", "structure": {"cell": {"a": 8.719, "b": 7.549, "c": 7.193}, "sites": [["Hg", "2a", 0, 0.1658, 0], ["Zn", "2a", 0, 0.8273, 0.4953], ["Zn", "4b", 0.2496, 0.335, 0.4935], ["Te", "2a", 0, 0.1617, 0.3906], ["Te", "2a", 0, 0.8155, 0.8617], ["Te", "4b", 0.2388, 0.6594, 0.3604]], "relaxed_in": "r²SCAN+rVV10", "starting_structure": "a calculated one from the Alexandria database"}, "values": {"filled_shells": {"Hg 5d": {"electrons_per_atom": 10.0, "centre_eV": -6.95, "lower_mark_eV": -7.2, "upper_mark_eV": -6.2}, "Zn 3d": {"electrons_per_atom": 10.0, "centre_eV": -7.05, "lower_mark_eV": -7.2, "upper_mark_eV": -6.8}, "Te 5s": {"electrons_per_atom": 1.9, "centre_eV": -11.3, "lower_mark_eV": -11.8, "upper_mark_eV": -7.8}, "Te 5p": {"electrons_per_atom": 5.0, "centre_eV": -2.53, "lower_mark_eV": -5.6, "upper_mark_eV": -0.9}}, "shares_within_0.3_eV_of_the_valence_band_top_percent": {"Te 5p": 91, "Zn 3d": 3, "Hg 5d": 2, "the rest": 3}, "shares_within_0.3_eV_of_the_conduction_band_bottom_percent": {"Te 5s": 23, "Te 5p": 17, "the rest": 60}, "shares_of_the_highest_filled_state_percent": {"Te 5p": 92, "Zn 3d": 3, "Hg 5d": 3, "the rest": 2}, "shares_of_the_lowest_empty_state_percent": {"Te 5s": 30, "Te 5p": 6, "the rest": 64}}, "ground_state": {"method": "r²SCAN+rVV10", "program": "our DFT code", "energy_above_hull_meV_per_atom": 9, "magnetic_order": "none"}, "notes_on_the_results": {"notes": ["At the conduction-band bottom the band is so light that few k-points lie near it, so the shares within 0.3 eV of it may be off by 10 points.", "The rest of the states lies in shells that aren't named, such as most elements' outer s, or in no orbital, as between the atoms. At the conduction-band bottom it is so large that the named shells are a poor description. Most metals' empty p shells aren't projected on, so their neighbours' counts and shares take in part of that weight."]}, "run_times": {"this_property": ["Our DFT code, r²SCAN+rVV10 single point with density of states (16 atoms, 48 k-points, 448-point k-mesh for the density of states): 90 s on 16 vCPUs (AMD EPYC)."]}}